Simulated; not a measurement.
{"formula": "CoPO4", "space_group": "C222_1", "property": "lattice thermal conductivity", "of": {"temperature_K": 600}, "method": {"name": "the phonons' Boltzmann equation by relaxation times, with three-phonon and isotope scattering but none by spins, and wave-like tunnelling between branches, on forces from r²SCAN+U", "program": "The DFT code and phono3py 4.13, with our own scripts for the force constants", "known_error": "In our tests near 300 K, some in PBEsol, crystals that were too anharmonic for this method or had imaginary modes came out at 0.3 to 4 times the measured value."}, "notes": ["The crystal is taken as perfectly ordered, and any mixing of its elements on one kind of site, as in a solid solution, would usually lower the conductivity, and greatly if their masses differ widely.", "The forces are those of the antiferromagnetic state that was calculated, at 0 K. Heat that the spins carry is left out, and so is their scattering of phonons. That scattering would lower the lattice's part, above all where the spins are disordered. In our test at 300 K, MnF₂, MnO and MnTe, and NiO and Fe₂O₃ with a U, came out at 0.7 to 1.4 times their measured conductivities, but Cr₂O₃ at 3.4 times.", "An element's sites are numbered in the order in which the structure lists them.", "Wavevectors q are in the reciprocal axes of the conventional cell.", "The remaining notes are on the crystal's structure and ground state.", "In our tests on oxides, the gap in r²SCAN with a U missed measured ones by 0.5 eV on average, and was about as often too wide as too narrow.", "r²SCAN+U can choose the wrong magnetic order, or give one to a crystal that really has none."], "caution": "Some of these results are doubtful; see the notes after them.", "values": {"conductivity_W_per_m_K": null}, "structure": {"cell": {"a": 7.188, "b": 7.348, "c": 6.531}, "sites": [["Co", "4a", 0.1803, 0, 0], ["P", "4b", 0, 0.3132, 0.25], ["O", "8c", 0.0268, 0.1952, 0.0575], ["O", "8c", 0.1717, 0.4343, 0.2813]], "relaxed_in": "r²SCAN+U (U = 2.3 eV on Co)", "starting_structure": "a calculated one from the Open Quantum Materials Database"}, "ground_state": {"method": "r²SCAN+U", "program": "dft", "energy_above_hull_meV_per_atom": 67, "magnetic_order": "antiferromagnetic"}, "notes_on_the_results": {"notes": ["The conductivity isn't settled, since the fitted force constants give imaginary phonons, among them a long sound wave of 12i cm⁻¹ at q = (0, 1/5, 0) (in the Brillouin zone of C222_1), moving the atoms mostly along a, with 44% of its kinetic energy on O (24% on O2 and 20% on O1), 37% on Co and 19% on P, so the crystal may be unstable at 0 K in this method, though the error from the fit or the k-points can be as large in a soft mode.", "With the imaginary modes simply left out, phono3py gives 1.5 W/(m K) at 600 K, as a mean over directions, with principal values from 1.2 to 1.9. That is by relaxation times and tunnelling, and without four-phonon scattering. It may be far off, and counts as no value. In our test in DFT, five real crystals with modes of up to 110i cm⁻¹ came out at 0.3 to 1.9 times their measured conductivities.", "A separate calculation of its harmonic spectrum, by frozen waves, found no imaginary mode at its own wavevectors.", "The remaining notes are on the crystal's structure and ground state.", "Another structure of this formula, one from the Materials Project in space group Cmcm, lies 52 meV per atom below the crystal.", "Another structure of this formula, one from the Materials Project in space group Pnma, lies 45 meV per atom below the crystal."]}, "run_times": {"this_property": ["Drawing of randomly displaced supercells: 2 s on 4 vCPUs (AMD EPYC).", "r²SCAN+U single point, 122 runs (spin-polarised): from 15 s (36 atoms, 12 k-points) to 94 s (60 atoms, 12 k-points) on 16 vCPUs, summing to 84 min.", "PBEsol+U single point, 5 runs (12 atoms, spin-polarised): from 11 s (32 k-points, light settings) to 47 s (200 k-points) on 4 vCPUs (Intel Xeon), summing to 1.8 min.", "PBEsol+U search for the lowest filling of the orbitals, 2 runs (12 atoms, 3×3×3 k-mesh, spin-polarised, light settings): 18 to 21 s each on 4 vCPUs (Intel Xeon).", "PBEsol+U relaxation (12 atoms, 60 k-points, spin-polarised, 6 steps): 15 s on 16 vCPUs (Intel Xeon).", "PBEsol+U single point with band energies (12 atoms, 200 k-points, bands at 91 k-points, spin-polarised): 29 s on 16 vCPUs (Intel Xeon).", "PBEsol+U single point with band energies (12 atoms, 200 k-points, bands at 13 k-points, spin-polarised): 55 s on 4 vCPUs (Intel Xeon).", "PBEsol+U DFPT permittivity and Born charges with their ground state (12 atoms, 144 k-points, further k-points of its own for the field's response, spin-polarised): 72 s on 16 vCPUs (Intel Xeon).", "phono3py, harmonic phonons, after a fit of force constants to given forces (12 atoms, 686 q-points): 67 s on 16 vCPUs (AMD EPYC).", "phono3py, phonon Boltzmann transport by relaxation times with three-phonon scattering, after a fit of force constants to given forces (12 atoms, 686 q-points): 2.7 min on 16 vCPUs (AMD EPYC).", "Together these used 24 vCPU-hours."]}}